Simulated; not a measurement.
{"formula": "Rh2Al5", "space_group": "P6_3/mmc", "property": "surface energy and work function", "of": {"face": "(1 0 -1 0)", "terminations": ["2 Al, with Al at 0.39 Å beneath it as cut", "Al, with 2 Rh at 0.50 Å beneath it as cut"]}, "method": {"name": "r²SCAN on a slab", "program": "dft", "known_error": "In our r²SCAN tests, work functions were 0.2 eV too low on average and up to 0.7 (37 faces of 16 crystals), and five elements' mean surface energies within 21% of measurement; compounds' are untested."}, "notes": ["The surface stress is rough: in our test on one face of a metal, it went from 0.8 to 1.9 N/m with the mesh and the thickness.", "The cut breaks 29.1 Al–Al (2.67 to 2.81 Å), 25.8 Rh–Al (2.64 to 2.76 Å) and 6.5 Rh–Rh (3.07 Å) bonds per nm², for the two new faces together.", "The slab's two sides differ, so its energy and stress are their means, and any pair of numbers is in the order of the terminations.", "The slab is bare and stoichiometric. A learned potential (PET-OMat) chose its cut and starting positions, from which r²SCAN relaxed it, with its middle held. A reconstruction may have been missed, and no other thickness was tried."], "values": {"mean_surface_energy_J_per_m2": 1.63, "work_function_eV": [4.09, 4.34], "mean_tensile_surface_stress_averaged_over_directions_N_per_m": 2.1, "outer_atoms_move_out_from_slab_middle_A": [{"Al": -0.07}, {"Al": -0.24}]}, "structure": {"cell": {"a": 7.898, "c": 7.837}, "sites": [["Rh", "2c", "1/3", "2/3", 0.25], ["Rh", "6h", 0.8702, 0.7404, 0.25], ["Al", "2a", 0, 0, 0], ["Al", "6h", 0.5282, 0.0564, 0.25], ["Al", "12k", 0.192, 0.384, 0.0596]], "relaxed_in": "r²SCAN", "starting_structure": "a calculated one from the Materials Project", "slab": {"atoms": 56, "thickness_A": 13.7, "surface_cell": {"a": 7.84, "b": 7.9, "gamma": 90.0}}}, "ground_state": {"method": "r²SCAN", "program": "dft", "energy_above_hull_meV_per_atom": 0, "magnetic_order": "none"}, "notes_on_the_results": {"notes": ["Another cut of this face gives 1.61 J/m²."]}, "run_times": {"this_property": ["The learned potential PET-OMat, first guess at the structure, which DFT may not use (28 atoms): 10 s on 4 vCPUs (AMD EPYC).", "The learned potential PET-OMat, screening and relaxations of candidate slabs, 4 runs: from 93 s (at most 112 atoms, 1 face) to 4.8 min (at most 112 atoms, 9 faces) on 16 vCPUs, summing to 12 min.", "r²SCAN relaxation in a fixed cell, 6 runs (cell with vacuum): from 3.4 min (56 atoms, 25 k-points, 4 steps) to 39 min (112 atoms, 12 k-points, 8 steps) on 16 vCPUs (AMD EPYC), summing to 82 min.", "r²SCAN single point, 11 runs: from 7 s (28 atoms, 441 k-points) to 3.6 min (56 atoms, 260 k-points) on 16 vCPUs, summing to 21 min.", "Together these used 31 vCPU-hours.", "These runs were for 6 cuts of its faces together."]}}